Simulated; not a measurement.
{"material": "amorphous Ta₈₀Hf₁₃Sc₇ oxide", "nominal_atomic_percent": {"Hf": 3.86, "O": 70.28, "Sc": 2.08, "Ta": 23.77}, "how_its_cells_were_made": "The learned potential PET-MAD-S 1.6 cooled 6 melts of about 101 atoms (starting temperature 4200 to 4400 K) at 93 to 98 K/ps, with its pressure corrected to DFT's, to 45% of their starting temperature, and then to 300 K in a few ps. VASP, in r²SCAN+rVV10 without spin, then relaxed each glass's atoms and volume at 0 K. Springs kept the hot anions from pairing. So fast a quench leaves more disorder than a real glass has, and the composition may really crystallise or unmix.", "cell": "Number 6 of 6. One cell's values scatter about the glass's.", "atoms_in_the_cell": {"Hf": 4, "O": 71, "Sc": 2, "Ta": 24}, "structure": {"method": "A learned potential's quench, last relaxed in r²SCAN+rVV10 by our DFT code.", "cubic_cell_side_angstrom": 11.415, "positions_angstrom": {"Hf": [[3.68, 5.69, 6.88], [2.88, 6.36, 3.72], [2.99, 3.03, 4.6], [2.1, 8.63, 6.98]], "O": [[0.35, 10.97, 10.2], [4.83, 6.89, 11.19], [2.35, 2.38, 8.8], [10.93, 8.47, 10.81], [8.85, 2.03, 4.54], [3.57, 11.19, 4.42], [7.12, 5.11, 8.29], [7.65, 8.48, 10.74], [0.92, 7.04, 3.19], [4.91, 9.92, 0.59], [9.71, 6.21, 3.17], [2.48, 9.7, 8.78], [2.64, 7.13, 5.62], [10.65, 1.36, 2.24], [8.91, 0.54, 7.87], [7.44, 8.36, 8.0], [6.86, 5.52, 2.84], [3.31, 6.01, 1.8], [7.69, 6.7, 5.38], [2.09, 1.38, 6.13], [8.17, 2.58, 9.66], [3.14, 7.17, 8.06], [6.65, 1.75, 0.5], [9.34, 6.42, 7.84], [5.58, 6.37, 6.58], [9.94, 1.17, 10.79], [9.27, 10.05, 9.41], [1.38, 9.94, 5.53], [3.94, 0.07, 10.06], [2.05, 7.47, 10.9], [11.28, 1.95, 8.33], [8.58, 5.58, 0.49], [11.03, 5.64, 5.72], [0.76, 5.16, 8.22], [1.67, 0.96, 0.7], [4.36, 0.66, 1.96], [9.31, 8.2, 1.5], [4.91, 6.91, 3.48], [6.09, 10.53, 7.24], [0.75, 7.78, 8.58], [6.55, 7.55, 1.42], [4.18, 5.0, 4.87], [0.0, 8.12, 6.32], [3.79, 4.8, 8.68], [3.87, 3.21, 2.85], [2.41, 4.45, 10.79], [10.29, 9.12, 4.03], [1.3, 10.25, 2.83], [5.39, 2.9, 9.33], [5.25, 9.05, 9.41], [2.46, 3.99, 6.45], [5.39, 4.29, 0.9], [4.35, 0.76, 7.6], [3.91, 2.14, 0.05], [10.76, 3.8, 3.28], [2.27, 9.92, 0.23], [11.33, 10.61, 7.51], [1.74, 4.72, 3.97], [4.71, 2.06, 5.29], [10.72, 10.26, 1.13], [11.08, 0.2, 4.83], [11.33, 2.85, 5.75], [6.46, 2.35, 3.05], [6.52, 0.3, 5.02], [8.94, 9.86, 6.41], [8.32, 10.87, 0.47], [6.69, 4.1, 5.07], [6.92, 11.38, 9.54], [3.8, 9.83, 6.67], [1.46, 1.81, 3.74], [7.03, 2.34, 6.87]], "Sc": [[2.21, 6.03, 9.57], [11.27, 8.75, 2.44]], "Ta": [[6.09, 5.78, 4.64], [11.26, 0.56, 0.66], [9.26, 9.31, 11.29], [6.95, 3.24, 8.48], [10.71, 2.08, 4.09], [5.1, 2.45, 1.67], [6.97, 2.15, 4.84], [1.25, 2.63, 7.16], [10.68, 9.83, 5.7], [11.29, 5.5, 3.89], [1.7, 11.32, 4.24], [3.49, 3.26, 9.91], [5.77, 8.54, 11.18], [5.13, 6.05, 1.49], [1.29, 9.0, 10.27], [7.85, 0.98, 10.81], [7.84, 10.37, 7.98], [11.14, 6.51, 7.45], [10.61, 0.27, 8.8], [7.48, 6.7, 7.27], [4.32, 10.45, 8.51], [8.3, 6.56, 1.87], [4.8, 0.17, 5.85], [3.42, 0.04, 0.44]]}}, "density": {"method": "The volume that VASP's r²SCAN+rVV10 gave after the learned potential's quench.", "known_error": "It was 4% from the measured density (root mean square) in 45 oxide glasses and dense films.", "g_per_cm3": 7.01}, "thermal_conductivity": {"method": "Calculated by the harmonic theory of Allen and Feldman, in r²SCAN+rVV10 without spin, by our plane-wave PAW DFT code. That relaxed the cell's atoms again at its volume, to 0.003 eV/Å, and found its force constants by perturbation theory, at 500 eV and Γ. They were interpolated to 4×4×4 wavevectors, with the long-ranged forces of the Born charges. A mode's diffusivity sums its couplings to the others by the heat flux, and we gave that sum's delta function a Gaussian's standard deviation of 1.1 meV, which is four spacings of the lower half of the modes. The modes have Bose–Einstein statistics, and the structure is frozen at every temperature. Anharmonicity, the long free paths of sound waves, any electrons' heat and a film's interfaces are left out.", "known_error": "It usually reads low, and it failed its check on films. For about 55 bulk oxide glasses at room temperature, it gave a median 0.8 of the measured value, and 0.65 to 1.1 for eight in ten. About a quarter of those were measured as diffusivities, which we multiplied by our own heat capacities. For 19 oxide and nitride films the median was 0.8 too, but that range was 0.5 to 1.6, and it predicted the changes between one laboratory's films no better than assuming none. In–Zn and In–Ga–Zn oxides read 0.45 to 0.75, and no oxide of Hf or Zr could be checked. Other temperatures are nearly unchecked, and the cold values can be much lower still, as Si₃N₄'s was at 100 K.", "at_300_k_w_per_m_k": 0.603, "along_x_y_and_z_at_300_k_w_per_m_k": [0.629, 0.575, 0.606], "by_temperature_w_per_m_k": {"100 K": 0.316, "150 K": 0.421, "200 K": 0.5, "250 K": 0.559, "300 K": 0.603, "400 K": 0.662, "500 K": 0.698, "600 K": 0.72}}, "dielectric_response": {"method": "Perturbation theory in r²SCAN+rVV10 by our DFT code, on a shifted 2×2×2 mesh, with the ions' part from the harmonic modes at Γ. One soft mode can dominate that part in a cell.", "known_error": "These weren't themselves checked against measurements. In 356 oxide cells both constants were a median 2% above those of a method in VASP, whose static constant erred by about 25% against measured oxides. That one was 1.6 to 1.8 times too high for five of nine films with much La or Zr, and only 0.4 to 0.6 of the four highest measured constants, those of Nb₂O₅, SrTa₂O₆, LaLuO₃ and a bismuth borate.", "electronic_dielectric_constant": 3.95, "static_dielectric_constant": 16.9, "mean_born_charges_e": {"Hf": 4.87, "O": -2.4, "Sc": 3.9, "Ta": 5.97}}, "run_times": ["r²SCAN+rVV10 relaxation, perturbation theory with a field and Allen–Feldman sums in our DFT code (101 atoms): 695 s on 16 vCPUs (AMD EPYC)."]}